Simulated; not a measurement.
{"case": "Cu as an interstitial at the interface of NiGe(001) on Ge(001)", "method": "The results below are calculated by density functional theory, and not measured. Each follows the name of its functional. The learned potential PET-MAD relaxed 286 starting structures. From its lowest, the roomiest holes, forms found in other regions and displacements of the best, r²SCAN in our DFT code (PAW, 500 eV, Gaussian smearing of 0.1 eV) relaxed 44 to 0.02 eV/Å on a shifted 3×2 k-mesh, and gave the listed sites' values on 5×4. The slab has a dipole correction. Its two ends are held, at the distance that PET-MAD's relaxation or else the clean cell gave, unless r²SCAN's stress across it was over 0.3 GPa and so reset that. HSE06, also in our DFT code, ran on the whole cell at r²SCAN's structures. Its value is its difference from r²SCAN on 2×2, added to r²SCAN's. Taking that on 2×2 with another shift instead moves the energies and shifts that are given by up to 0.03 eV. For 4 of HSE06's sites our DFT code warned that a state with a gap or unpaired electrons might lie lower, which wasn't pursued. Band edges are the bulk crystal's in the same functional, placed in the cell by the potential at its atoms. A site has spin only where a moment is given. Nothing has spin–orbit coupling.", "check_against_measurements": "This method failed its check against measurements: r²SCAN missed 14 segregation and partition energies at silicides and germanides by 0.46 eV (root mean square), against 0.28 eV for guessing zero, though nearly all of those rest on one study each and about half weren't at equilibrium. Its shifts at the lowest site missed 22 measured changes in the effective barrier, mostly at unknown densities of dopant, by 0.26 eV, against 0.29 eV for guessing no change, and had the right sign for only 11 of the 15 that were 0.1 eV or more. No measurement tested the segregation energy from the semiconductor's interior, which site is lowest, the barriers themselves, or any value in HSE06 or at the lower density.", "numerical_checks": "In 24 cases at contacts, r²SCAN single points in VASP came within 0.08 eV of our DFT code's for one segregation energy each and any shift, and a finer k-mesh moved those by up to 0.04 eV. A longer search found no lower site for that energy but for a form of Se in Si that only a dense sheet can take. A slab thinner by a fifth moved four dopants' energies at one contact by up to 0.07 eV from the semiconductor's interior and 0.13 eV from the metal's.", "limits": "This is one ordered interface at 0 K, with one dopant atom in each cell. It has no steps, dislocations, vacancies, clusters or second phases, which can dominate a real sample, and nothing tests whether so much of the dopant would dissolve.", "interface": "Calculated figures here are r²SCAN's, unless another method is named. NiGe (MnP type, space group Pnma, with a = 5.31, b = 3.45 and c = 5.80 Å before straining) is laid with its (001) face on Ge(001), and its [2 1 0] direction along the semiconductor's [0 1 0]. The semiconductor has r²SCAN's own lattice, and the contact is strained to fit it, by +1.7% along that direction and +3.8% across it, with a shear strain of 0.8%. That leaves it under a mean tension of 3.8 GPa, which a relaxed film lacks. That stress lowers a dopant's energy inside the contact by about 0.12 eV for each 5 Å³ that it adds, and does the opposite for one that shrinks the crystal. This orientation was picked because it fits a small cell, and needn't be the one in which a real film grows. The Ge ends in a plane of 5 Ge (a whole one has 6), with 1 bond between those atoms. The next plane has 1 Ni, and the one over it 1 Ge. At the interface, 1 Ni lies off the contact's own sites, and is counted with it. The bonds from the semiconductor to the contact, up to 1.2 times the sum of the covalent radii, are 7 Ge–Ni of 2.35 to 2.53 Å and 5 Ge–Ge of 2.43 to 2.80 Å. The slab has 30 Å of the semiconductor under 17 Å of the contact. The contact's far face is held on the strained crystal's sites, and is bare. Hydrogen closes every bond of the semiconductor's far face. In r²SCAN the Fermi level lies in or close to the valence band, so carriers bend the bands, by 0.06 eV between a depth of 8 Å and where the barrier is read. A test of whether the clean slab would keep a magnetic moment gave no result. The learned potential PET-MAD searched over where each crystal ends and how the two lie, with single atoms of Ni and Ge added or removed, and r²SCAN relaxed 10 of its lowest structures. The lowest of those was taken. Short anneals with that potential then found no lower arrangement of the same atoms. The search may have missed a lower structure, and kept only abrupt ones, so any mixing or further reaction of the two crystals is left out. The structure wasn't compared with a measured one.", "definitions": "The segregation energy is that of the cell with Cu on the lowest site found at the interface, less that with it on the lowest found in one side's interior, both as an interstitial. It is negative where the dopant prefers the interface, which reaches from about 3.7 Å under the boundary to 3.6 Å over it. The boundary is the height at which Ge, below, meets NiGe. The energies in sites count from that lowest site at the interface. Every cell is neutral and has one dopant, so in an interior too the dopants form a sheet. Its carriers can pass to the other side, 1 to 2 nm away, so that reference isn't a bulk crystal's at a set Fermi level. The shift is the doped cell's barrier for electrons less the clean cell's, from the electrostatic potential at the deep atoms of each side, so that it includes any band bending in the first 1 to 2 nm. The barrier for holes changes by as much the other way. A barrier lies between the Fermi level and a band edge of bulk Ge, and is negative where the Fermi level is in that band. Cu was also tried in place of Ge or Ni, with DFT only where the potential put that near the lowest. Sites that replace different atoms are compared at the chemical potentials that the crystals Ge and NiGe set.", "warnings": ["HSE06 had a coarse k-mesh here, on which other contacts' shifts were up to about 0.1 eV off.", "In r²SCAN the fit leaves NiGe under a mean tension of 3.8 GPa, which can move a misfitting dopant's energy there by tenths of an eV from a relaxed film's.", "There is no value at a lower density, so how far the results are from a lone dopant's is untested.", "Some of these results are doubtful; see the notes after them."], "dopant_density_in_1e14_per_cm2": 1.03, "segregation_energy_eV": {"from the interior of Ge": {"r2SCAN": -1.93, "HSE06": -1.89}, "from the interior of NiGe": {"r2SCAN": -1.1, "HSE06": -1.34}}, "electron_barrier_shift_eV": {"r2SCAN": -0.02, "HSE06": -0.05}, "lowest_site_at_the_interface": {"relaxed_in": "r2SCAN", "place": "the interface", "sort": "as an interstitial", "height_over_the_boundary_A": 0.8, "neighbours": "5 Ge at 2.40 to 2.54 Å and 4 Ni at 2.50 to 2.82 Å"}, "partition_energy_eV": {"inside NiGe less inside Ge": {"r2SCAN": -0.82, "HSE06": -0.55}}, "barriers_eV": {"r2SCAN": {"clean": {"for electrons": 0.38, "for holes": -0.03}, "doped": {"for electrons": 0.36, "for holes": -0.01}}, "HSE06": {"clean": {"for electrons": 0.73, "for holes": 0.01}, "doped": {"for electrons": 0.68, "for holes": 0.06}}}, "over_all_sorts_of_site_in_r2SCAN": {"lowest_sort": {"at the interface": "in place of Ni", "inside Ge": "in place of Ge", "inside NiGe": "in place of Ni"}, "segregation_energy_eV": {"from the interior of Ge": -1.75, "from the interior of NiGe": -0.34}, "electron_barrier_shift_eV": -0.01}, "sites": [{"relaxed_in": "r2SCAN", "place": "the interior of Ge", "sort": "in place of Ge", "height_over_the_boundary_A": -14.3, "neighbours": "4 Ge at 2.33 to 2.34 Å", "replaces_atom": 77, "counts_as_the_interface": false, "energy_eV": {"r2SCAN": 1.72}}, {"relaxed_in": "r2SCAN", "place": "the interior of Ge", "sort": "as an interstitial", "height_over_the_boundary_A": -13.6, "neighbours": "6 Ge at 2.45 to 2.47 Å", "counts_as_the_interface": false, "energy_eV": {"r2SCAN": 1.93, "HSE06": 1.89}, "raises_the_upper_ends_levels_against_the_lowers_by_eV": {"r2SCAN": 0.64}}, {"relaxed_in": "r2SCAN", "place": "the interior of Ge", "sort": "as an interstitial", "height_over_the_boundary_A": -12.8, "neighbours": "9 Ge at 2.48 to 2.96 Å", "counts_as_the_interface": false, "energy_eV": {"r2SCAN": 1.93}, "raises_the_upper_ends_levels_against_the_lowers_by_eV": {"r2SCAN": 0.56}}, {"relaxed_in": "r2SCAN", "place": "the interface", "sort": "as an interstitial", "height_over_the_boundary_A": 0.0, "neighbours": "6 Ge at 2.43 to 2.87 Å and 2 Ni at 2.56 to 2.76 Å", "counts_as_the_interface": true, "energy_eV": {"r2SCAN": 0.11}, "electron_barrier_shift_eV": {"r2SCAN": -0.01}}, {"relaxed_in": "r2SCAN", "place": "the interface", "sort": "as an interstitial", "height_over_the_boundary_A": 0.5, "neighbours": "5 Ge at 2.38 to 2.86 Å and 2 Ni at 2.42 to 2.47 Å", "counts_as_the_interface": true, "energy_eV": {"r2SCAN": 0.09}, "electron_barrier_shift_eV": {"r2SCAN": -0.05}}, {"relaxed_in": "r2SCAN", "place": "the interface", "sort": "as an interstitial", "height_over_the_boundary_A": 0.6, "neighbours": "5 Ge at 2.43 to 2.74 Å and 2 Ni at 2.44 to 2.47 Å", "largest_move_of_another_atom_A": 0.7, "counts_as_the_interface": true, "energy_eV": {"r2SCAN": 0.07, "HSE06": 0.08}, "electron_barrier_shift_eV": {"r2SCAN": -0.03, "HSE06": -0.09}}, {"relaxed_in": "r2SCAN", "place": "the interface", "sort": "as an interstitial", "height_over_the_boundary_A": 0.8, "neighbours": "5 Ge at 2.40 to 2.54 Å and 4 Ni at 2.50 to 2.82 Å", "counts_as_the_interface": true, "energy_eV": {"r2SCAN": 0.0, "HSE06": 0.0}, "electron_barrier_shift_eV": {"r2SCAN": -0.02, "HSE06": -0.05}}, {"relaxed_in": "r2SCAN", "place": "the fifth atomic layer of NiGe", "sort": "in place of Ni", "height_over_the_boundary_A": 2.6, "neighbours": "5 Ge at 2.39 to 2.68 Å and 4 Ni at 2.60 to 2.85 Å", "replaces_atom": 178, "counts_as_the_interface": true, "energy_eV": {"r2SCAN": -0.03, "HSE06": 0.03}, "electron_barrier_shift_eV": {"r2SCAN": -0.01, "HSE06": -0.02}}, {"relaxed_in": "r2SCAN", "place": "the fifth atomic layer of NiGe", "sort": "in place of Ni", "height_over_the_boundary_A": 2.6, "neighbours": "5 Ge at 2.43 to 2.54 Å and 4 Ni at 2.71 to 2.84 Å", "replaces_atom": 162, "counts_as_the_interface": true, "energy_eV": {"r2SCAN": -0.03}, "electron_barrier_shift_eV": {"r2SCAN": 0.0}}, {"relaxed_in": "r2SCAN", "place": "the interior of NiGe", "sort": "as an interstitial", "height_over_the_boundary_A": 6.9, "neighbours": "4 Ge at 2.24 to 2.31 Å and 6 Ni at 2.39 to 2.57 Å", "counts_as_the_interface": false, "energy_eV": {"r2SCAN": 1.1, "HSE06": 1.34}}, {"relaxed_in": "r2SCAN", "place": "the interior of NiGe", "sort": "in place of Ni", "height_over_the_boundary_A": 7.5, "neighbours": "6 Ge at 2.40 to 2.56 Å and 4 Ni at 2.75 to 2.83 Å", "replaces_atom": 250, "counts_as_the_interface": false, "energy_eV": {"r2SCAN": 0.32}}, {"relaxed_in": "r2SCAN", "place": "the interior of NiGe", "sort": "in place of Ni", "height_over_the_boundary_A": 8.2, "neighbours": "6 Ge at 2.39 to 2.56 Å and 4 Ni at 2.75 to 2.79 Å", "replaces_atom": 235, "counts_as_the_interface": false, "energy_eV": {"r2SCAN": 0.31}}, {"relaxed_in": "r2SCAN", "place": "the interior of NiGe", "sort": "as an interstitial", "height_over_the_boundary_A": 8.8, "neighbours": "4 Ge at 2.25 to 2.32 Å and 6 Ni at 2.39 to 2.55 Å", "counts_as_the_interface": false, "energy_eV": {"r2SCAN": 1.14}}], "change_in_an_electrons_potential_energy": {"about": "In r²SCAN, with the dopant on that lowest site: the median over the other atoms in slices of 4 Å, against the deep atoms of Ge.", "height_over_the_boundary_A": [-29, -26, -21, -18, -14, -10, -6, -2, 2, 6, 10, 14, 17], "eV": [0.0, 0.0, 0.0, 0.0, 0.0, -0.01, -0.02, -0.04, 0.0, 0.01, 0.02, 0.02, 0.02]}, "structures": {"about": "Cartesian positions in Å, both relaxed in r²SCAN. The doped one has the lowest site at the interface, and began from PET-MAD's relaxed structure. Atoms count from 1.", "cell": [[4.013, 8.0261, 0.0], [-8.0261, 8.0261, 0.0], [0.0, 0.0, 61.3944]], "boundary_z": 37.74, "held_atoms": [1, 2, 8, 9, 15, 16, 22, 23, 29, 30, 36, 37, 43, 44, 45, 46, 47, 48, 49, 50, 51, 52, 53, 54, 198, 199, 200, 201, 214, 215, 216, 217, 230, 231, 232, 233, 246, 247, 248, 249, 262, 263, 264, 265], "clean": ["Ge -0.010 2.310 7.882", "Ge -2.016 13.998 9.213", "Ge -6.029 7.983 10.627", "Ge -0.009 12.046 12.042", "Ge -4.022 6.026 13.460", "Ge 1.998 10.033 14.879", "Ge -2.014 4.014 16.298", "Ge -0.009 6.323 7.883", "Ge -6.029 9.985 9.212", "Ge -6.029 11.995 10.627", "Ge -4.022 8.033 12.042", "Ge -4.022 10.040 13.460", "Ge -2.015 6.020 14.878", "Ge -2.014 8.026 16.297", "Ge -0.010 10.336 7.882", "Ge 1.997 5.971 9.213", "Ge 1.997 7.983 10.627", "Ge -4.022 12.046 12.042", "Ge -4.022 14.052 13.460", "Ge -2.015 10.033 14.879", "Ge -2.014 12.040 16.298", "Ge -4.023 6.323 7.883", "Ge 1.997 9.985 9.212", "Ge -2.016 3.969 10.627", "Ge 4.004 8.033 12.042", "Ge -0.009 2.014 13.460", "Ge -2.015 14.046 14.878", "Ge -6.028 8.026 16.297", "Ge -4.023 10.336 7.882", "Ge -2.016 5.972 9.213", "Ge -2.016 7.983 10.627", "Ge -0.009 4.020 12.042", "Ge -0.009 6.026 13.460", "Ge -6.028 10.033 14.879", "Ge 1.999 4.014 16.298", "Ge -4.023 14.349 7.883", "Ge -2.016 9.985 9.213", "Ge -2.016 11.995 10.627", "Ge -0.009 8.033 12.042", "Ge -0.009 10.040 13.460", "Ge 1.998 6.020 14.878", "Ge 1.999 8.026 16.297", "H -0.009 3.816 7.617", "H -0.009 1.657 6.500", "H -0.009 5.671 6.500", "H -0.009 7.829 7.618", "H -0.009 11.842 7.617", "H -0.010 9.683 6.500", "H -4.023 7.829 7.619", "H -4.023 5.671 6.500", "H -4.023 11.842 7.617", "H -4.022 9.683 6.500", "H -4.022 13.697 6.500", "H -4.022 15.855 7.619", "Ge 4.005 8.026 17.717", "Ge -0.008 2.006 19.136", "Ge -2.013 14.047 20.558", "Ge -6.026 8.028 21.979", "Ge -0.006 12.037 23.392", "Ge -4.023 6.017 24.809", "Ge 2.003 10.033 26.246", "Ge -2.017 4.018 27.666", "Ge 4.008 8.020 29.077", "Ge -0.008 4.014 17.718", "Ge -0.007 6.021 19.138", "Ge -6.027 10.032 20.555", "Ge 2.000 4.011 21.974", "Ge -4.019 8.030 23.399", "Ge -4.017 10.037 24.821", "Ge -2.018 6.011 26.226", "Ge -2.010 8.018 27.635", "Ge -0.011 4.024 29.090", "Ge -0.007 8.026 17.716", "Ge -0.007 10.032 19.135", "Ge 2.000 6.021 20.558", "Ge 2.001 8.027 21.979", "Ge -4.018 12.037 23.392", "Ge -4.019 14.041 24.811", "Ge -2.006 10.039 26.237", "Ge -2.008 12.048 27.661", "Ge -0.006 7.999 29.053", "Ge -0.008 12.040 17.718", "Ge -4.020 6.021 19.138", "Ge 1.999 10.032 20.556", "Ge -2.013 4.013 21.973", "Ge 4.007 8.028 23.401", "Ge -0.005 2.011 24.821", "Ge -2.014 14.047 26.232", "Ge -6.029 8.028 27.648", "Ge -0.009 12.045 29.094", "Ge -4.021 8.026 17.716", "Ge -4.020 10.032 19.136", "Ge -2.013 6.022 20.557", "Ge -2.012 8.028 21.979", "Ge -0.007 4.011 23.392", "Ge -0.006 6.014 24.814", "Ge -6.025 10.042 26.243", "Ge 2.004 4.020 27.674", "Ge -4.014 8.033 29.049", "Ge -4.021 12.040 17.718", "Ge -4.020 14.047 19.138", "Ge -2.013 10.031 20.554", "Ge -2.012 12.036 21.973", "Ge -0.005 8.026 23.400", "Ge -0.001 10.035 24.819", "Ge 2.002 6.010 26.231", "Ge 2.007 8.012 27.649", "Ge -4.007 12.050 29.091", "Ge -0.029 2.004 30.486", "Ge -5.980 6.053 31.944", "Ge -6.013 8.086 33.363", "Ge -0.015 12.008 34.835", "Ge -4.318 6.027 36.215", "Ge -1.775 1.861 37.879", "Ge -0.001 6.028 30.527", "Ge -6.032 10.030 31.873", "Ge -6.010 12.011 33.302", "Ge -4.066 8.114 34.875", "Ge -3.799 10.168 36.271", "Ge -2.203 6.168 37.468", "Ge -0.026 9.993 30.462", "Ge 2.022 6.033 31.941", "Ge 2.013 8.049 33.367", "Ge -3.920 12.004 34.624", "Ge -4.042 14.004 36.000", "Ge -1.210 8.295 38.191", "Ge -4.005 6.053 30.491", "Ge 1.957 10.012 31.889", "Ge -2.095 3.999 33.280", "Ge 0.011 0.078 34.796", "Ge 0.062 2.116 36.225", "Ge -2.339 13.780 37.760", "Ge -4.012 10.023 30.482", "Ge -2.023 6.055 31.944", "Ge -2.030 8.030 33.438", "Ge -0.078 3.945 34.606", "Ge -0.122 5.911 36.032", "Ge -5.926 10.801 37.437", "Ge -3.991 14.055 30.525", "Ge -2.008 9.978 31.908", "Ge -1.925 12.002 33.270", "Ge 0.029 8.058 34.825", "Ge 0.100 10.015 36.417", "Ge 1.967 5.280 37.155", "Ni 3.095 8.634 39.692", "Ni -2.247 2.904 40.124", "Ge -6.598 7.987 39.125", "Ge 0.147 2.423 40.828", "Ni -6.157 7.175 42.435", "Ni 0.615 1.540 43.161", "Ge 3.528 7.800 41.950", "Ge -1.731 2.178 43.676", "Ni -3.094 5.468 39.695", "Ni -4.514 8.011 40.343", "Ge -0.934 4.591 39.093", "Ge -2.271 7.292 40.908", "Ni -0.583 3.901 42.495", "Ni -1.793 6.332 43.163", "Ge -2.844 4.540 41.877", "Ge -4.094 7.042 43.650", "Ni -5.825 10.209 39.711", "Ni 1.047 4.676 40.367", "Ge -3.565 9.885 39.184", "Ge -4.652 12.094 40.720", "Ni -2.970 8.851 42.465", "Ni -4.157 11.220 43.079", "Ge -5.332 9.458 41.956", "Ge 1.522 3.786 43.652", "Ni -0.166 7.017 39.842", "Ni -1.299 9.533 40.287", "Ge 2.096 6.549 39.221", "Ge 0.980 8.781 40.874", "Ni 2.642 5.521 42.463", "Ni 1.432 7.948 43.144", "Ge 0.300 6.140 42.010", "Ge -0.908 8.626 43.668", "Ni -2.519 12.136 39.567", "Ni -3.809 14.332 40.331", "Ge -0.286 11.487 39.075", "Ge -5.300 5.755 40.758", "Ni 0.206 10.371 42.417", "Ni -0.932 12.802 43.074", "Ge -2.099 11.117 41.816", "Ge -3.275 13.448 43.619", "Ni -1.884 10.416 37.726", "Ni 3.061 8.699 45.282", "Ni -2.165 3.082 45.933", "Ge -6.627 8.052 44.729", "Ge 0.183 2.424 46.475", "Ni -6.181 7.171 48.081", "Ni 3.070 8.724 50.904", "Ni -2.142 3.105 51.550", "Ni 0.638 1.543 48.737", "Ge -6.627 8.059 50.345", "Ge 3.517 7.818 47.536", "Ge -1.704 2.207 49.292", "Ge 0.184 2.464 52.121", "Ni -6.194 7.193 53.686", "Ni 0.628 1.575 54.348", "Ge 3.508 7.854 53.140", "Ge -1.709 2.236 54.894", "Ni -3.357 5.512 45.270", "Ni -4.542 7.932 45.917", "Ge -1.025 4.827 44.752", "Ge -2.215 7.261 46.469", "Ni -0.576 3.951 48.074", "Ni -3.350 5.516 50.901", "Ni -4.549 7.921 51.549", "Ni -1.767 6.363 48.730", "Ge -1.012 4.848 50.339", "Ge -2.912 4.620 47.529", "Ge -4.103 7.032 49.290", "Ge -2.223 7.279 52.121", "Ni -0.576 3.983 53.686", "Ni -1.780 6.391 54.348", "Ge -2.913 4.644 53.140", "Ge -4.117 7.052 54.894", "Ni -5.758 10.323 45.279", "Ni 1.064 4.686 45.925", "Ge -3.416 9.699 44.712", "Ge -4.613 12.070 46.474", "Ni -2.968 8.778 48.080", "Ni -5.760 10.331 50.900", "Ni 1.063 4.710 51.545", "Ni -4.176 11.183 48.739", "Ge -3.416 9.666 50.344", "Ge -5.306 9.434 47.540", "Ge 1.505 3.814 49.286", "Ge -4.633 12.093 52.121", "Ni -2.984 8.799 53.686", "Ni -4.188 11.206 54.348", "Ge -5.321 9.460 53.140", "Ge 1.501 3.841 54.894", "Ni -0.138 7.110 45.266", "Ni -1.343 9.529 45.934", "Ge 2.203 6.430 44.733", "Ge 0.986 8.853 46.480", "Ni 2.644 5.560 48.079", "Ni -0.140 7.118 50.902", "Ni -1.339 9.524 51.554", "Ni 1.440 7.960 48.741", "Ge 2.201 6.451 50.345", "Ge 0.308 6.215 47.530", "Ge -0.897 8.635 49.294", "Ge 0.986 8.884 52.121", "Ni 2.635 5.588 53.686", "Ni 1.431 7.996 54.348", "Ge 0.297 6.249 53.140", "Ge -0.906 8.657 54.894", "Ni -2.541 11.950 45.259", "Ni -3.741 14.330 45.918", "Ge -0.218 11.276 44.697", "Ge -5.419 5.657 46.475", "Ni 0.235 10.379 48.083", "Ni -2.546 11.936 50.901", "Ni -3.749 14.340 51.548", "Ni -0.966 12.791 48.741", "Ge -0.207 11.271 50.343", "Ge -2.100 11.050 47.533", "Ge -3.305 13.451 49.292", "Ge -5.433 5.674 52.121", "Ni 0.227 10.404 53.686", "Ni -0.977 12.812 54.348", "Ge -2.110 11.065 53.140", "Ge -3.314 13.473 54.894"], "doped": ["Ge -0.010 2.310 7.810", "Ge -2.016 13.998 9.141", "Ge -6.029 7.983 10.554", "Ge -0.009 12.046 11.968", "Ge -4.023 6.026 13.384", "Ge 1.997 10.033 14.803", "Ge -2.017 4.013 16.221", "Ge -0.009 6.323 7.811", "Ge -6.029 9.985 9.140", "Ge -6.029 11.995 10.554", "Ge -4.023 8.033 11.968", "Ge -4.023 10.039 13.385", "Ge -2.016 6.019 14.802", "Ge -2.017 8.025 16.220", "Ge -0.010 10.336 7.810", "Ge 1.997 5.972 9.141", "Ge 1.997 7.983 10.554", "Ge -4.023 12.046 11.968", "Ge -4.023 14.052 13.384", "Ge -2.016 10.033 14.803", "Ge -2.017 12.039 16.221", "Ge -4.023 6.323 7.811", "Ge 1.997 9.985 9.140", "Ge -2.016 3.969 10.554", "Ge 4.004 8.033 11.968", "Ge -0.010 2.013 13.385", "Ge -2.017 14.045 14.802", "Ge -6.030 8.025 16.220", "Ge -4.023 10.336 7.810", "Ge -2.016 5.972 9.141", "Ge -2.016 7.983 10.554", "Ge -0.009 4.020 11.968", "Ge -0.010 6.026 13.384", "Ge -6.030 10.033 14.803", "Ge 1.996 4.013 16.221", "Ge -4.023 14.349 7.811", "Ge -2.016 9.985 9.141", "Ge -2.016 11.996 10.554", "Ge -0.009 8.033 11.968", "Ge -0.010 10.039 13.385", "Ge 1.997 6.019 14.802", "Ge 1.996 8.025 16.220", "H -0.009 3.816 7.545", "H -0.009 1.657 6.428", "H -0.009 5.671 6.428", "H -0.009 7.829 7.546", "H -0.009 11.842 7.545", "H -0.010 9.683 6.428", "H -4.023 7.829 7.547", "H -4.023 5.671 6.428", "H -4.023 11.842 7.545", "H -4.022 9.683 6.428", "H -4.022 13.697 6.428", "H -4.022 15.855 7.547", "Ge 4.003 8.025 17.638", "Ge -0.011 2.005 19.056", "Ge -2.017 14.045 20.477", "Ge -6.031 8.026 21.897", "Ge -0.011 12.036 23.309", "Ge -4.028 6.015 24.726", "Ge 1.999 10.032 26.161", "Ge -2.022 4.015 27.581", "Ge 4.002 8.017 28.989", "Ge -0.010 4.013 17.639", "Ge -0.010 6.020 19.058", "Ge -6.030 10.030 20.474", "Ge 1.996 4.010 21.892", "Ge -4.024 8.027 23.316", "Ge -4.023 10.034 24.737", "Ge -2.023 6.009 26.142", "Ge -2.016 8.016 27.551", "Ge -0.016 4.022 29.005", "Ge -0.010 8.025 17.637", "Ge -0.010 10.031 19.056", "Ge 1.997 6.019 20.477", "Ge 1.996 8.026 21.897", "Ge -4.023 12.035 23.309", "Ge -4.025 14.039 24.727", "Ge -2.013 10.036 26.152", "Ge -2.015 12.044 27.575", "Ge -0.011 7.998 28.966", "Ge -0.010 12.039 17.639", "Ge -4.023 6.020 19.058", "Ge 1.996 10.030 20.475", "Ge -2.017 4.012 21.891", "Ge 4.002 8.026 23.318", "Ge -0.011 2.010 24.736", "Ge -2.020 14.043 26.146", "Ge -6.037 8.025 27.560", "Ge -0.015 12.039 29.006", "Ge -4.024 8.025 17.637", "Ge -4.024 10.031 19.056", "Ge -2.017 6.020 20.476", "Ge -2.017 8.026 21.897", "Ge -0.012 4.010 23.309", "Ge -0.012 6.012 24.730", "Ge -6.031 10.040 26.157", "Ge 1.998 4.017 27.588", "Ge -4.024 8.030 28.960", "Ge -4.023 12.039 17.639", "Ge -4.023 14.046 19.058", "Ge -2.017 10.030 20.473", "Ge -2.017 12.035 21.891", "Ge -0.010 8.025 23.318", "Ge -0.006 10.034 24.735", "Ge 1.997 6.008 26.146", "Ge 2.001 8.010 27.562", "Ge -4.014 12.048 29.005", "Ge -0.035 2.000 30.399", "Ge -5.989 6.050 31.853", "Ge -6.015 8.087 33.270", "Ge -0.021 11.999 34.715", "Ge -4.338 5.994 36.103", "Ge -1.935 1.637 37.760", "Ge -0.004 6.027 30.440", "Ge -6.041 10.034 31.788", "Ge -6.018 12.012 33.224", "Ge -4.074 8.095 34.784", "Ge -3.746 10.143 36.186", "Ge -2.268 6.189 37.374", "Ge -0.031 9.989 30.378", "Ge 2.017 6.033 31.862", "Ge 2.006 8.048 33.294", "Ge -3.926 11.996 34.547", "Ge -4.029 13.996 35.931", "Ge -1.246 8.248 38.177", "Ge -4.015 6.049 30.398", "Ge 1.956 10.006 31.805", "Ge -2.095 4.000 33.182", "Ge 0.019 0.056 34.713", "Ge 0.034 2.117 36.104", "Ge -2.318 13.726 37.680", "Ge -4.023 10.021 30.392", "Ge -2.032 6.051 31.844", "Ge -2.043 8.019 33.339", "Ge -0.089 3.971 34.527", "Ge -0.144 5.916 35.984", "Ge -5.874 10.845 37.319", "Ge -4.001 14.055 30.438", "Ge -2.020 9.972 31.814", "Ge -1.942 11.995 33.172", "Ge 0.005 8.039 34.735", "Ge -0.010 10.008 36.290", "Ge 1.976 5.322 37.082", "Ni 3.120 8.622 39.639", "Ni -2.178 2.962 40.082", "Ge -6.551 7.903 39.106", "Ge 0.174 2.375 40.945", "Ni -6.156 7.172 42.437", "Ni 0.632 1.531 43.172", "Ge 3.529 7.801 41.935", "Ge -1.726 2.195 43.683", "Ni -3.204 5.484 39.677", "Ni -4.484 8.009 40.317", "Ge -0.989 4.881 39.157", "Ge -2.250 7.270 40.889", "Ni -0.576 3.928 42.499", "Ni -1.787 6.343 43.147", "Ge -2.836 4.550 41.848", "Ge -4.087 7.039 43.638", "Ni -5.843 10.190 39.651", "Ni 1.037 4.669 40.387", "Ge -3.586 9.912 39.148", "Ge -4.653 12.087 40.698", "Ni -2.962 8.844 42.443", "Ni -4.153 11.217 43.055", "Ge -5.319 9.451 41.925", "Ge 1.532 3.794 43.662", "Ni -0.098 7.068 39.845", "Ni -1.344 9.511 40.253", "Ge 2.128 6.510 39.202", "Ge 1.012 8.850 40.856", "Ni 2.643 5.516 42.456", "Ni 1.446 7.969 43.140", "Ge 0.311 6.170 42.007", "Ge -0.900 8.640 43.653", "Ni -2.497 12.126 39.526", "Ni -3.802 14.322 40.338", "Ge -0.253 11.423 39.050", "Ge -5.342 5.758 40.753", "Ni 0.215 10.393 42.407", "Ni -0.931 12.802 43.054", "Ge -2.096 11.110 41.792", "Ge -3.277 13.441 43.612", "Ni -1.885 10.395 37.690", "Ni 3.072 8.705 45.279", "Ni -2.161 3.092 45.932", "Ge -6.616 8.041 44.733", "Ge 0.190 2.430 46.473", "Ni -6.177 7.171 48.076", "Ni 3.074 8.727 50.901", "Ni -2.139 3.107 51.546", "Ni 0.645 1.546 48.732", "Ge -6.625 8.061 50.343", "Ge 3.524 7.820 47.531", "Ge -1.699 2.211 49.289", "Ge 0.186 2.466 52.121", "Ni -6.194 7.193 53.686", "Ni 0.628 1.575 54.348", "Ge 3.508 7.854 53.140", "Ge -1.709 2.236 54.894", "Ni -3.349 5.520 45.264", "Ni -4.530 7.934 45.909", "Ge -1.019 4.840 44.748", "Ge -2.206 7.269 46.463", "Ni -0.571 3.956 48.070", "Ni -3.348 5.518 50.899", "Ni -4.549 7.923 51.546", "Ni -1.764 6.368 48.727", "Ge -1.010 4.851 50.337", "Ge -2.910 4.626 47.528", "Ge -4.100 7.034 49.288", "Ge -2.221 7.280 52.120", "Ni -0.576 3.983 53.686", "Ni -1.780 6.391 54.348", "Ge -2.913 4.644 53.140", "Ge -4.117 7.052 54.894", "Ni -5.752 10.319 45.273", "Ni 1.068 4.694 45.929", "Ge -3.409 9.699 44.693", "Ge -4.611 12.068 46.471", "Ni -2.963 8.781 48.076", "Ni -5.756 10.333 50.897", "Ni 1.065 4.713 51.543", "Ni -4.172 11.183 48.736", "Ge -3.413 9.667 50.343", "Ge -5.299 9.434 47.534", "Ge 1.509 3.817 49.284", "Ge -4.631 12.094 52.121", "Ni -2.984 8.799 53.686", "Ni -4.188 11.206 54.348", "Ge -5.321 9.460 53.140", "Ge 1.501 3.841 54.894", "Ni -0.132 7.123 45.254", "Ni -1.336 9.535 45.920", "Ge 2.205 6.437 44.725", "Ge 0.993 8.860 46.474", "Ni 2.649 5.562 48.074", "Ni -0.136 7.121 50.899", "Ni -1.335 9.527 51.551", "Ni 1.447 7.967 48.737", "Ge 2.203 6.454 50.343", "Ge 0.311 6.224 47.528", "Ge -0.891 8.638 49.292", "Ge 0.989 8.886 52.121", "Ni 2.635 5.588 53.686", "Ni 1.431 7.996 54.348", "Ge 0.297 6.249 53.140", "Ge -0.906 8.657 54.894", "Ni -2.537 11.948 45.252", "Ni -3.741 14.328 45.912", "Ge -0.214 11.289 44.692", "Ge -5.415 5.658 46.470", "Ni 0.239 10.384 48.076", "Ni -2.545 11.936 50.899", "Ni -3.748 14.343 51.544", "Ni -0.965 12.792 48.737", "Ge -0.204 11.273 50.341", "Ge -2.096 11.050 47.527", "Ge -3.303 13.452 49.289", "Ge -5.432 5.674 52.121", "Ni 0.227 10.404 53.686", "Ni -0.977 12.812 54.348", "Ge -2.110 11.065 53.140", "Ge -3.314 13.473 54.894", "Cu 0.024 2.787 38.553"]}, "notes_on_the_results": {"warnings": ["In r²SCAN the Fermi level of the clean and doped cells lies at or past a band edge of Ge. Carriers then limit the shift, which depends on the method's gap and the slab's thickness.", "In HSE06 the Fermi level of the clean cell lies at or past a band edge of Ge. Carriers then limit the shift, which depends on the method's gap and the slab's thickness.", "Inside Ge, r²SCAN puts Cu 0.20 eV lower in place of Ge, so the main value from there isn't counted from its lowest site.", "Inside NiGe, r²SCAN puts Cu 0.79 eV lower in place of Ni, so the main value from there isn't counted from its lowest site."]}, "run_times": ["r²SCAN relaxation in our DFT code, 45 runs (265 to 266 atoms): 621 to 2,642 s each on 32 vCPUs (AMD EPYC, Intel Xeon).", "search of the dopant's sites with the learned potential PET-MAD (265 atoms): 1,338 s on 16 vCPUs (AMD EPYC).", "r²SCAN single point in our DFT code, 14 runs (2 to 266 atoms): 5 to 881 s each on 16 vCPUs (AMD EPYC).", "run in our DFT code that needed a larger machine, 2 runs (266 atoms): 1,265 to 1,378 s each on 60 vCPUs (Intel Xeon).", "r²SCAN relaxation in our DFT code, 2 runs (266 atoms): 1,276 to 1,909 s each on 60 vCPUs (Intel Xeon).", "r²SCAN single point in our DFT code, 11 runs (265 to 266 atoms): 443 to 670 s each on 32 vCPUs (AMD EPYC).", "run in our DFT code that needed a larger machine, 6 runs (265 to 266 atoms): 134 to 1,154 s each on 32 vCPUs (AMD EPYC).", "r²SCAN single point in our DFT code, 6 runs (265 to 266 atoms): 737 to 1,490 s each on 60 vCPUs (AMD EPYC, Intel Xeon).", "HSE06 single point in our DFT code, 12 runs (265 to 266 atoms): 553 to 1,645 s each on 60 vCPUs (AMD EPYC, Intel Xeon).", "HSE06 single point in our DFT code (2 atoms): 7 s on 16 vCPUs (AMD EPYC).", "HSE06 single point in our DFT code (8 atoms): 107 s on 16 vCPUs (AMD EPYC).", "r²SCAN band edges of a bulk crystal in our DFT code, 2 runs (2 atoms): 6 to 7 s each on 16 vCPUs (AMD EPYC).", "HSE06 band edges of a bulk crystal in our DFT code (2 atoms): 9 s on 16 vCPUs (AMD EPYC)."]}